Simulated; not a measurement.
{"formula": "CuCrSnSe4", "space_group": "Imma", "property": "orbital make-up of the electronic states", "method": {"name": "r²SCAN, with Löwdin's projections of the states", "program": "our DFT code", "known_error": "In our tests on 61 crystals, our DFT code and VASP agreed within 0.05 eV on a centre and 1 point on a share nine times in ten, but another choice of orbitals often changes a share by 10 to 60% of itself, and typically moves a centre by 0.1 eV, or by 0.3 for an early metal's d and 0.7 for a metal's p."}, "notes": ["Our DFT code projects the states on free atoms' orbitals, made orthogonal by Löwdin's method, and our own script averages over energy, so counts and shares are approximate.", "A shell's centre is the mean energy of the middle 80% of its filled states, over all its element's atoms, and its marks are the means around their 10% and 90% points. Its count includes its share of the bonds, so a formally empty shell has one too.", "Energies are from the valence-band top, and states are counted down to −12 eV, or −17 for Cr 3d, Sn 5s, Sn 5p and Se 4p. A shell may have gaps between its marks, so its centre is a mean and needn't be a level. Weight in a distant band can pull a mark far out, and the centre too.", "The shares of the highest filled and the lowest empty state are means over any states that are degenerate with them. Those within 0.3 eV can differ, since a flatter band nearby can outweigh that state.", "The rest of the states lies in shells that aren't named, such as most elements' outer s, or in no orbital, as between the atoms. Most metals' empty p shells aren't projected on, so their neighbours' counts and shares take in part of that weight.", "These states are calculated without spin–orbit coupling, which would split Se 4p and Sn 5p.", "The remaining notes are on the crystal's structure and ground state.", "r²SCAN can choose the wrong magnetic order, or give one to a crystal that really has none."], "caution": "The crystal's structure or ground state is in some doubt; see the notes after the results.", "values": {"filled_shells": {"Cu 3d": {"electrons_per_atom": 9.7, "centre_eV": -1.82, "lower_mark_eV": -3.3, "upper_mark_eV": -0.7}, "Cr 3d": {"electrons_per_atom": 4.7, "centre_eV": -2.37, "lower_mark_eV": -4.7, "upper_mark_eV": -1.2}, "Sn 5s": {"electrons_per_atom": 1.3, "centre_eV": -7.93, "lower_mark_eV": -13.9, "upper_mark_eV": -3.7}, "Sn 5p": {"electrons_per_atom": 2.0, "centre_eV": null, "lower_mark_eV": null, "upper_mark_eV": -1.9}, "Se 4p": {"electrons_per_atom": 4.6, "centre_eV": -3.11, "lower_mark_eV": -5.5, "upper_mark_eV": -0.8}}, "shares_within_0.3_eV_of_the_valence_band_top_percent": {"Se 4p": 61, "Cu 3d": 31, "Cr 3d": 4, "Sn 5p": 1, "the rest": 3}, "shares_within_0.3_eV_of_the_conduction_band_bottom_percent": {"Se 4p": 43, "Sn 5s": 25, "Cr 3d": 13, "Cu 3d": 11, "Sn 5p": 2, "the rest": 7}, "shares_of_the_highest_filled_state_percent": {"Se 4p": 67, "Cu 3d": 29, "Sn 5p": 1, "the rest": 3}, "shares_of_the_lowest_empty_state_percent": {"Se 4p": 41, "Sn 5s": 22, "Cu 3d": 15, "Cr 3d": 13, "Sn 5p": 1, "the rest": 7}}, "structure": {"cell": {"a": 7.544, "b": 7.666, "c": 10.693}, "sites": [["Cu", "4e", 0, 0.25, 0.6333], ["Cr", "4c", 0.25, 0.25, 0.25], ["Sn", "4a", 0, 0, 0], ["Se", "8h", 0, 0.0213, 0.2509], ["Se", "8i", 0.2475, 0.25, 0.4891]], "relaxed_in": "r²SCAN", "starting_structure": "a calculated one from the Materials Project"}, "ground_state": {"method": "r²SCAN", "program": "our DFT code", "energy_above_hull_meV_per_atom": 0, "magnetic_order": "antiferromagnetic"}, "notes_on_the_results": {"notes": ["Part of Sn 5p lies far down, among the s bands, which pull its lower mark down to −13.6 eV, and can pull its centre too, which comes out at −5.93 eV, so neither is given as a value.", "The remaining notes are on the crystal's structure and ground state.", "The ground state's band edges weren't searched for again with spin–orbit coupling, so its gap with that may be too wide.", "Calculated moments can open a gap as narrow as this crystal's in one that is really a metal, as r²SCAN's do in TaSe₂, though a real gap may also be wider."]}, "run_times": {"this_property": ["Our DFT code, r²SCAN single point with density of states (28 atoms, 48 k-points, 384-point k-mesh for the density of states, spin-polarised): 4.5 min on 16 vCPUs (Intel Xeon)."]}}